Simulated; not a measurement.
{"formula": "CuGeO3", "space_group": "Pmma", "property": "the electronic and static permittivities, Born charges and optical vibrations at Γ", "method": {"name": "the dielectric response, starting from the crystal as relaxed in LDA", "program": "our DFT code", "run_in": "LDA", "as_run": ["Our DFT code calculated the response to a field and the vibrations at Γ by perturbation theory in LDA, for the relaxed crystal, in its magnetic order."], "by_quantity": ["birefringence: LDA, of the electrons alone, at long wavelengths; in size", "refractive index: LDA, of the electrons alone, at long wavelengths"], "in_general": "Perturbation theory gives the electronic permittivity and, except in most magnets, the Born charges. Where it can't take the ground state's functional, another stands in. Harmonic vibrations give the ions' part. Against measurements, r²SCAN's electronic permittivity was typically 5% off (HSE06's 2%), at worst 31% high or 66% low, and the top frequency 3%. Across 120 crystals, r²SCAN's static permittivity was typically 4% off below 20, and 21% above. Our DFT code gives the electrons' response and force constants. A repeat uses VASP. Our own scripts take slopes where runs give only forces or Berry phases, impose symmetry and sum rules, find the modes, and apply Gonze and Lee's formulas.", "caveats": ["In our tests r²SCAN's ε∞ was 7% above measurement in GaAs, but 29% in Cu₂O, whose band edge has d states."]}, "notes": ["Our DFT code calculated the response to a field and the vibrations at Γ by perturbation theory in LDA, for the relaxed crystal, in its magnetic order."], "caution": "Some of these results are doubtful; see the notes after them.", "values": {"electronic_permittivity": 7.7, "static_permittivity": 11.1, "refractive_index": 2.774, "birefringence": 1.316, "lowest_optical_vibration_at_Γ_in_cm⁻¹": 50, "highest_vibration_at_Γ_without_the_longitudinal_shift_in_cm⁻¹": 802, "highest_vibration_at_Γ_with_the_longitudinal_shift_in_cm⁻¹": 802}, "structure": {"cell": {"a": 8.087, "b": 2.938, "c": 4.783}, "sites": [["Cu", "2a", 0, 0, 0], ["Ge", "2f", 0.25, 0.5, 0.4344], ["O", "2e", 0.25, 0, 0.6414], ["O", "4j", 0.0746, 0.5, 0.2194]], "relaxed_in": "LDA", "starting_structure": "a measured one from the Crystallography Open Database"}, "notes_on_the_results": {"notes": ["Electronic permittivity ε∞, with the ions held: 5.62 along a, 12.52 along b and 4.94 along c, with a mean of 7.70. Well below the gap and above the vibrations, the mean gives a refractive index of 2.774, and the birefringence is 1.316. In LDA, whose gaps are usually too narrow, the least direct gap is only 0.71 eV, so the index and the figures that follow from it may be too large. In our tests r²SCAN's ε∞ was 7% above measurement in GaAs, but 29% in Cu₂O, whose band edge has d states.", "Born charges in e, as means over directions: Cu +1.69 (principal values +1.08, +1.73 and +2.27), Ge +3.44 (principal values +2.92, +3.54 and +3.85), O1 −1.93 (principal values −2.67, −1.69 and −1.42), O2 −1.60 (principal values −2.19, −1.57 and −1.05).", "Static permittivity, with the ions free and the cell held: 10.6 along a, 15.1 along b and 7.62 along c, with a mean of 11.1. Of the 3.43 that the ions add to the mean, 0.77 comes from the vibration at 199 cm⁻¹ (kinetic energy 53% O and 45% Cu), 0.53 from that at 556 cm⁻¹ (72% O and 26% Cu) and 0.49 from that at 309 cm⁻¹ (62% O and 37% Cu). The polar vibrations' mean frequency, weighted by what each adds and taken over inverse squares, is 292 cm⁻¹. That leaves out those under 161 cm⁻¹, which together add only 0.08.", "Optical vibrations at Γ, without the longitudinal shift, run from 50 to 802 cm⁻¹, and number 27. The lowest one's kinetic energy is 62% Cu and 29% O, and the highest one's 87% O and 13% Ge. With the field that a long polar wave brings, the polar vibrations reach 799 cm⁻¹ at most, so the highest frequency is still the 802 of one that isn't polar."], "on_the_method": {"caveats": ["In LDA, whose gaps are usually too narrow, the least direct gap is only 0.71 eV, so the index and the figures that follow from it may be too large."]}}, "run_times": {"this_calculation": ["Our DFT code, LDA DFPT Γ-point phonons, permittivity and Born charges with their ground state (20 atoms, 180 k-points, 720-point k-mesh for the field's response in a reduced basis, spin-polarised): 38 min on 16 vCPUs (AMD EPYC)."]}}